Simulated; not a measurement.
{"formula": "HfAuAl", "space_group": "P-62m", "property": "electric field gradients and quadrupole couplings", "method": {"name": "r²SCAN", "program": "dft", "known_error": "These runs use's own PAW data, which differ from the ground state's."}, "notes": ["The gradients are for atoms at rest. Vzz is the tensor's principal value of largest size. A coupling is the size of eQVzz/h, for the isotope's tabulated quadrupole moment Q (Stone, IAEA, INDC(NDS)-0833, 2021). A site's number counts its element's sites in the structure's order.", "Spin–orbit coupling is left out, which can move the gradients at and beside Hf and Au. In our tests it moved some heavy elements' by next to nothing, and Bi's in Bi₂Se₃ by over half."], "caution": "Some of these results are doubtful; see the notes after them.", "structure": {"cell": {"a": 6.779, "c": 4.106}, "sites": [["Hf", "3f", 0.419, 0, 0], ["Au", "1a", 0, 0, 0], ["Au", "2d", "1/3", "2/3", 0.5], ["Al", "3g", 0.7505, 0, 0.5]], "relaxed_in": "r²SCAN", "starting_structure": "a calculated one from the Alexandria database"}, "values": {"sites": {"Hf": {"Vzz_1e21_V_per_m2": 17.5, "asymmetry": 0.97, "isotope": "177Hf", "quadrupole_coupling_size_MHz": 1425, "highest_NQR_line_MHz": 275}, "Au1": {"Vzz_1e21_V_per_m2": -2.52, "asymmetry": 0.0, "Vzz_axis": "along c", "isotope": "197Au", "quadrupole_coupling_size_MHz": 33.3, "highest_NQR_line_MHz": 16.6}, "Au2": {"Vzz_1e21_V_per_m2": -20.5, "asymmetry": 0.0, "Vzz_axis": "along c", "isotope": "197Au", "quadrupole_coupling_size_MHz": 271, "highest_NQR_line_MHz": 136}, "Al": {"Vzz_1e21_V_per_m2": -0.83, "asymmetry": 0.24, "isotope": "27Al", "quadrupole_coupling_size_MHz": 2.94, "highest_NQR_line_MHz": 0.873}}}, "ground_state": {"method": "r²SCAN", "program": "dft", "energy_above_hull_meV_per_atom": 0, "magnetic_order": "none"}, "notes_on_the_results": {"notes": ["By Löwdin's projections in the DFT code, Au1's d orbitals hold 9.45 electrons, and dxy + dx²−y² − (dxz + dyz)/2 − dz² is 0.00, with z along the axis of Vzz; Au2's d orbitals hold 9.43 electrons, and dxy + dx²−y² − (dxz + dyz)/2 − dz² is +0.02, with z along the axis of Vzz. These counts move charge from anions to cations, so they compare only between sites with like neighbours, and to about 0.03 electron. A positive imbalance makes Vzz more positive, but uneven p orbitals, which aren't counted, often outweigh it.", "The gradient at Au1 and Au2 is less sure than the known error says. Those of linear gold(I) were 11 to 38% too small, and those of square-planar gold(III) up to 1.9 mm/s off, most of all where the measured one is near zero.", "At Hf and Al, a coarser mesh of k-points may change the gradient by up to a quarter, or by 0.04 × 10²¹ V/m² where it is small.", "Where the asymmetry is near 1, Vzz's sign and axis say little."]}, "run_times": {"this_property": ["r²SCAN single point with electric field gradients (9 atoms, 2,880 k-points): 2.9 min on 4 vCPUs (Intel Xeon).", "r²SCAN single point with electric field gradients on a coarser k-mesh as a check (9 atoms, 1,600 k-points): 66 s on 4 vCPUs (Intel Xeon).", "r²SCAN single point (9 atoms, 768 k-points): 36 s on 4 vCPUs (AMD EPYC).", "Together these used 18 vCPU-minutes."]}}